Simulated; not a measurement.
{"series": "Binding of C₃H₁₀N₂, to give M(II) with 1 × 1,3-diaminopropane, at a net charge of +2", "what_changes": "the element M", "about": "These values are gathered from the members' own records, and the series may have further members that aren't given here. A pair of members is compared in the methods that have both. The methods disagree on it if two put it in opposite orders, each by more than any stated margin, and it's otherwise too close to tell if one is within that margin. Signs are counted likewise. A percentage is null where the mean size is within the margin. Agreement between methods doesn't show that they're right.", "quantities": [{"quantity": "log₁₀ K of binding, with 12 outer waters", "methods_and_checks": ["Single points in def2-TZVPD and SMD water, with any CCSD(T) in a local approximation (DLPNO) and near its basis limit, on B3LYP-D4's structures and vibrations of the lowest forms that a learned potential proposed, at 25 °C. Any CCSD(T) has ωB97M-V's outer waters. All methods share their arrangements, which scatter by about 6 kJ/mol a solute, so small differences between members may be chance. Against 553 binding constants that were measured, or follow from measured constants, ωB97M-V's values with 12 outer waters were 2.5 powers of ten off on average (50% of their mean size), with a mean error of +1.8. The other methods' average misses were: PBE0-D3(BJ) 3.3, r²SCAN-D4 2.9, CCSD(T) 2.5 (on 131). Between like-charged cases that differ only in the ion or the ligand, the 2741 changes were off by 67% of their measured mean size, and 92% of the 1754 of a power of ten or more had the right sign. Within one oxidation state, the 2708 changes were off by 67% of their measured mean size, and 92% of the 1736 of a power of ten or more had the right sign. The check of ωB97M-V, whose marks were 2 powers of ten, 50% and 85%, was missed."], "members": [{"member": "Co", "note": "[Co(H₂O)₆]²⁺ + C₃H₁₀N₂ ⇌ [Co(C₃H₁₀N₂)(H₂O)₄]²⁺ + 2 H₂O.", "ωB97M-V": 9.1, "PBE0-D3(BJ)": 10.7, "r²SCAN-D4": 9.2}, {"member": "Ni", "note": "[Ni(H₂O)₆]²⁺ + C₃H₁₀N₂ ⇌ [Ni(C₃H₁₀N₂)(H₂O)₄]²⁺ + 2 H₂O.", "ωB97M-V": 11.6, "PBE0-D3(BJ)": 12.9, "r²SCAN-D4": 11.4}, {"member": "Cu", "note": "[Cu(H₂O)₆]²⁺ + C₃H₁₀N₂ ⇌ [Cu(C₃H₁₀N₂)(H₂O)₃]²⁺ + 3 H₂O. Its record lists a doubt.", "ωB97M-V": 13.9, "PBE0-D3(BJ)": 17.2, "r²SCAN-D4": 15.6}, {"member": "Zn", "note": "[Zn(H₂O)₆]²⁺ + C₃H₁₀N₂ ⇌ [Zn(C₃H₁₀N₂)(H₂O)₄]²⁺ + 2 H₂O.", "ωB97M-V": 8.7, "PBE0-D3(BJ)": 9.5, "r²SCAN-D4": 7.5, "CCSD(T)": 9.2}], "agreement": {"margin": 0.5, "all methods": {"on_each_member's_sign": {"agree": 4, "disagree": 0}, "on_each_pair's_order": {"agree": 5, "disagree": 0, "too_close_to_tell": 1}}, "PBE0-D3(BJ) against ωB97M-V": {"on_each_member's_sign": {"agree": 4, "disagree": 0}, "on_each_pair's_order": {"agree": 5, "disagree": 0, "too_close_to_tell": 1}, "mean_difference": 1.75, "mean_absolute_difference_as_percent_of_the_mean_size": 16.2, "mean_absolute_difference_in_changes_between_members_as_percent_of_their_mean_size": 43.1}, "r²SCAN-D4 against ωB97M-V": {"on_each_member's_sign": {"agree": 4, "disagree": 0}, "on_each_pair's_order": {"agree": 5, "disagree": 0, "too_close_to_tell": 1}, "mean_difference": 0.1, "mean_absolute_difference_as_percent_of_the_mean_size": 7.4, "mean_absolute_difference_in_changes_between_members_as_percent_of_their_mean_size": 49.7}}}, {"quantity": "log₁₀ K of binding, with no outer waters", "methods_and_checks": ["Single points in def2-TZVPD and SMD water, with any CCSD(T) in a local approximation (DLPNO) and near its basis limit, on B3LYP-D4's structures and vibrations of the lowest forms that a learned potential proposed, at 25 °C. Each species' form was chosen by ωB97M-V, allowing for outer waters, and so needn't be its lowest without them, or in another method. Against 553 binding constants that were measured, or follow from measured constants, ωB97M-V's values with no outer waters were 9.3 powers of ten off on average (185% of their mean size), with a mean error of +9.3. The other methods' average misses were: PBE0-D3(BJ) 10.0, r²SCAN-D4 10.1, LC-ωPBE-D3(BJ) 10.4, CCSD(T) 9.1 (on 188). Between like-charged cases that differ only in the ion or the ligand, the 2741 changes were off by 121% of their measured mean size, and 93% of the 1754 of a power of ten or more had the right sign. Within one oxidation state, the 2708 changes were off by 120% of their measured mean size, and 93% of the 1736 of a power of ten or more had the right sign. The check of ωB97M-V, whose marks were 2 powers of ten, 50% and 85%, was missed."], "members": [{"member": "Co", "note": "[Co(H₂O)₆]²⁺ + C₃H₁₀N₂ ⇌ [Co(C₃H₁₀N₂)(H₂O)₄]²⁺ + 2 H₂O.", "ωB97M-V": 11.0, "PBE0-D3(BJ)": 12.3, "r²SCAN-D4": 11.3, "LC-ωPBE-D3(BJ)": 13.6}, {"member": "Ni", "note": "[Ni(H₂O)₆]²⁺ + C₃H₁₀N₂ ⇌ [Ni(C₃H₁₀N₂)(H₂O)₄]²⁺ + 2 H₂O.", "ωB97M-V": 13.5, "PBE0-D3(BJ)": 15.0, "r²SCAN-D4": 14.1, "LC-ωPBE-D3(BJ)": 16.6}, {"member": "Cu", "note": "[Cu(H₂O)₆]²⁺ + C₃H₁₀N₂ ⇌ [Cu(C₃H₁₀N₂)(H₂O)₃]²⁺ + 3 H₂O. Its record lists a doubt.", "ωB97M-V": 18.1, "PBE0-D3(BJ)": 20.3, "r²SCAN-D4": 20.2, "LC-ωPBE-D3(BJ)": 22.7}, {"member": "Zn", "note": "[Zn(H₂O)₆]²⁺ + C₃H₁₀N₂ ⇌ [Zn(C₃H₁₀N₂)(H₂O)₄]²⁺ + 2 H₂O.", "ωB97M-V": 11.0, "PBE0-D3(BJ)": 12.1, "r²SCAN-D4": 10.7, "LC-ωPBE-D3(BJ)": 13.2, "CCSD(T)": 11.5}], "agreement": {"margin": 0.5, "all methods": {"on_each_member's_sign": {"agree": 4, "disagree": 0}, "on_each_pair's_order": {"agree": 5, "disagree": 0, "too_close_to_tell": 1}}, "PBE0-D3(BJ) against ωB97M-V": {"on_each_member's_sign": {"agree": 4, "disagree": 0}, "on_each_pair's_order": {"agree": 5, "disagree": 0, "too_close_to_tell": 1}, "mean_difference": 1.52, "mean_absolute_difference_as_percent_of_the_mean_size": 11.4, "mean_absolute_difference_in_changes_between_members_as_percent_of_their_mean_size": 14.7}, "r²SCAN-D4 against ωB97M-V": {"on_each_member's_sign": {"agree": 4, "disagree": 0}, "on_each_pair's_order": {"agree": 5, "disagree": 0, "too_close_to_tell": 1}, "mean_difference": 0.675, "mean_absolute_difference_as_percent_of_the_mean_size": 6.2, "mean_absolute_difference_in_changes_between_members_as_percent_of_their_mean_size": 31.5}, "LC-ωPBE-D3(BJ) against ωB97M-V": {"on_each_member's_sign": {"agree": 4, "disagree": 0}, "on_each_pair's_order": {"agree": 5, "disagree": 0, "too_close_to_tell": 1}, "mean_difference": 3.12, "mean_absolute_difference_as_percent_of_the_mean_size": 23.3, "mean_absolute_difference_in_changes_between_members_as_percent_of_their_mean_size": 32.4}}}, {"quantity": "the product's shortest bond from the centre to that ligand, in Å", "methods_and_checks": ["B3LYP-D4 in C-PCM water, with no outer waters. Each species' form was chosen by ωB97M-V, allowing for outer waters, and so needn't be its lowest without them, or in another method."], "members": [{"member": "Co", "note": "In [Co(C₃H₁₀N₂)(H₂O)₄]²⁺.", "B3LYP-D4": 2.124}, {"member": "Ni", "note": "In [Ni(C₃H₁₀N₂)(H₂O)₄]²⁺.", "B3LYP-D4": 2.07}, {"member": "Cu", "note": "In [Cu(C₃H₁₀N₂)(H₂O)₃]²⁺.", "B3LYP-D4": 2.01}, {"member": "Zn", "note": "In [Zn(C₃H₁₀N₂)(H₂O)₄]²⁺.", "B3LYP-D4": 2.101}]}]}